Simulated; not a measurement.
{"formula": "Sc5Rh4Si10", "space_group": "P4/mbm", "property": "plasma frequency and Fermi velocity", "method": {"name": "r²SCAN", "program": "The DFT code and BoltzTraP2 26.3.1", "known_error": "In our tests on 28 metals, its plasma frequencies missed the measured ones by 13% in the median and were mostly too high, most of all in the magnets Fe and FeSn, at 1.7 and 2.6 times the measured."}, "notes": ["BoltzTraP2 interpolated the bands from 112 irreducible k-points. The sums over the Fermi surface are at 300 K, without spin–orbit coupling. The plasma frequency is Drude's, unscreened. All electrons are taken to have one mean free path λ, which isn't calculated. Correlations that make electrons heavier are left out."], "values": {"plasma_frequency_eV": 2.98, "rms_fermi_velocity_1e5_m_per_s": 3.64, "resistivity_times_mean_free_path_1e-16_ohm_m2": 22.1, "lowest_plasma_frequency_eV": 1.94, "highest_plasma_frequency_eV": 4.36, "resistivity_times_mean_free_path_along_best_axis_1e-16_ohm_m2": 10.9, "resistivity_times_mean_free_path_along_worst_axis_1e-16_ohm_m2": 45.1}, "structure": {"cell": {"a": 12.341, "c": 4.044}, "sites": [["Sc", "2a", 0, 0, 0], ["Sc", "4h", 0.1137, 0.6137, 0.5], ["Sc", "4h", 0.3256, 0.8256, 0.5], ["Rh", "8i", 0.0205, 0.2458, 0], ["Si", "4g", 0.4341, 0.9341, 0], ["Si", "8i", 0.1637, 0.7992, 0], ["Si", "8j", 0.0039, 0.1537, 0.5]], "relaxed_in": "r²SCAN", "starting_structure": "a calculated one from the Materials Project"}, "ground_state": {"method": "r²SCAN", "program": "dft", "energy_above_hull_meV_per_atom": 32, "magnetic_order": "none"}, "notes_on_the_results": {"notes": ["The plasma frequency is 1.94 eV in the ab plane and 4.36 along c, with a root mean square of 2.98. On their own k-mesh, these sums have 0.41 states per eV and atom at the Fermi level.", "The resistivity times λ is 45.1 × 10⁻¹⁶ Ω m² in the ab plane and 10.9 along c, with a harmonic mean of 22.1."]}, "run_times": {"this_property": ["r²SCAN single point with band energies, 5 runs (38 atoms, 80 k-points): from 25 s (bands at 24 k-points) to 2.3 min (bands at 320 k-points) on 16 vCPUs (AMD EPYC), summing to 6.0 min.", "BoltzTraP2, band interpolation and Boltzmann transport, 3 runs (38 atoms): from 3 s (15 bands, 24 irreducible k-points) to 3 s (16 bands, 112 irreducible k-points) on 4 vCPUs (Intel Xeon), summing to 9 s.", "Together these used 97 vCPU-minutes."]}}